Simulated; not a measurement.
{"formula": "BaCd2(AsO4)2", "space_group": "R-3", "property": "effective masses", "method": {"name": "r²SCAN without spin–orbit coupling or phonons, as the bare bands' conductivity masses, averaged over each edge's carriers at 300 K", "program": "The DFT code and BoltzTraP2 26.3.1", "known_error": "We have no test on bands as narrow as its holes', whose masses depend strongly on the functional, and whose real carriers often hop as small polarons, while in our tests the electrons' masses of 12 semiconductors were 8% off HSE06's."}, "notes": ["A carrier's mass is the harmonic mean over directions.", "The distance to the next band is the least at one k-point, among the states within 0.1 eV of the edge.", "The remaining notes are on the crystal's structure and ground state.", "The gap in r²SCAN is typically 20 to 30% too narrow, by our tests."], "values": {"electron_mass_mₑ": 0.36, "electron_masses_by_direction_mₑ": {"in the ab plane": 0.34, "along c": 0.43}, "electron_density_of_states_mass_mₑ": 0.36, "effective_density_of_conduction_states_at_300_K_per_cm3": 5.4e+18, "conduction_bottom_at": "Γ", "distance_to_the_next_conduction_band_eV": 2.85, "hole_mass_mₑ": 3.8, "hole_masses_by_direction_mₑ": {"in the ab plane": 3.3, "along c": 5.1}, "hole_density_of_states_mass_mₑ": 7.2, "effective_density_of_valence_states_at_300_K_per_cm3": 4.9e+20, "valence_top_at": "Γ", "distance_to_the_next_valence_band_eV": 0.0}, "structure": {"cell": {"a": 5.321, "c": 22.345}, "sites": [["Ba", "3a", 0, 0, 0], ["Cd", "6c", 0, 0, 0.1824], ["As", "6c", 0, 0, 0.4162], ["O", "6c", 0, 0, 0.342], ["O", "18f", 0.0098, 0.3874, 0.2252]], "relaxed_in": "r²SCAN", "starting_structure": "a calculated one, made by putting other elements into a structure from the Materials Project or the Crystallography Open Database and relaxing it with the learned potential PET-OMat"}, "ground_state": {"method": "r²SCAN", "program": "dft", "energy_above_hull_meV_per_atom": 6, "magnetic_order": "none"}, "notes_on_the_results": {"notes": ["Two bands meet at the valence top, to within 5 meV."]}, "run_times": {"this_property": ["r²SCAN single point with band energies, 2 runs (13 atoms, 49 k-points): 13 s (bands at 56 k-points) and 13 s (bands at 28 k-points) on 4 vCPUs.", "r²SCAN single point with band energies, 4 runs (13 atoms, 49 k-points): from 7 s (bands at 161 k-points) to 13 s (bands at 283 k-points) on 16 vCPUs, summing to 39 s.", "BoltzTraP2, band interpolation and Boltzmann transport (13 atoms, 5 bands, 504 irreducible k-points): 36 s on 4 vCPUs (Intel Xeon).", "Together these used 15 vCPU-minutes."]}}